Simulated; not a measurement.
{"molecule": "Co(iPr-amd)", "what": "The cross section and rate for the ionisation of (N,N'-diisopropylacetamidinato)cobalt by electrons, with its polarisability, in the gas", "formula": "C8H17CoN2", "ligands": {"iPr-amd": "N,N'-diisopropylacetamidinato"}, "about": "Each species is calculated as one molecule in vacuum, in its lowest form found. Molecules are chosen to fill series, and some have never been made.", "series": ["The ions of M(iPr-amd), in the gas", "The ions of CoX, in the gas"], "method": {"structure": "The lowest form found of the neutral, a triplet, from starts that the learned potential OrbMol-v2 proposed. It was relaxed in ωB97X-D3(BJ), in PySCF.", "cross_section": "The binary-encounter-Bethe (BEB) model of Kim and Rudd (Phys. Rev. A 50, 3954), a formula with no fitted constant, on the binding and kinetic energies of Hartree–Fock orbitals from PySCF 2.15.1. Those are in def2-TZVP. The level with the largest share (37%) of the orbital that ωB97X-D3(BJ)'s ion lacks is moved to ωB97M-V's vertical ionisation energy, as is any that lies above that, and the others keep Hartree–Fock's energies, which are often too deep. The rates depend strongly on those levels, so they're rougher than the peak. It's the total over all the ions that a collision gives, but leaves out excitation followed by autoionisation. Orbitals of like energies are listed together. Atoms beyond Ne have that basis uncontracted, and SBKJC core potentials, after Huo and Kim (Chem. Phys. Lett. 319, 576). Ionisation from those cores is left out.", "on_G₀W₀'s_levels": "The same sum, on ωB97X-D3(BJ)'s orbitals in that basis, with their binding energies from PySCF's G₀W₀ (density-fitted, by analytic continuation), and with no level moved. Each estimates a band of the photoelectron spectrum, without spin–orbit coupling, though beyond about 20 eV a real band often breaks up into satellites. Levels that DFT puts deeper than 40 eV only keep DFT's energies, and are marked so. A level's make-up is Löwdin's, in the free atoms' orbitals. Each spin has levels of its own, which only roughly stand for the ion's multiplets.", "dipole_and_polarisability": "ωB97M-V without its VV10 term, in PySCF, with all electrons in x2c-TZVPPall and diffuse functions. The polarisability is the electronic part alone, from the dipole in small static fields."}, "checks_against_measurements": ["On 1 measured peak cross section of a transition metal's compound, BEB on Hartree–Fock's levels is off by 0.30 Å² (2.0%), but that is too few to judge. BEB on G₀W₀'s levels is off by 9.7%.", "The rates, and the cross sections away from the peak, aren't checked.", "On 23 measured first photoelectron bands of transition metals' compounds (mostly closed shells), G₀W₀ is off by a mean of 0.25 eV (2.6%) and at most 0.7 eV, which passes the limit of 5% that was set beforehand. Their deeper levels aren't checked.", "On 16 measured polarisabilities (of hydrides, halides, three metallocenes and OsO4), ωB97M-V is off by a mean of 0.31 Å³ (3.6%), which passes the limit of 6% that was set beforehand, as do its trends. It had no case like this one, so this counts as unchecked."], "doubts": ["Some of these results are doubtful; see the notes after them."], "vertical_ionisation_energy_eV": {"ωB97M-V": 6.09, "PBE0-D3(BJ)": 5.92, "r²SCAN-D4": 5.97, "B2GP-PLYP-D3(BJ)": 5.67}, "Hartree–Fock_orbitals_[binding_eV,kinetic_eV,electrons]": [[5.9, 14.2, 1, "moved to the ionisation energy"], [8.7, 46.8, 2], [11.1, 60.4, 1], [11.5, 42.8, 1], [11.9, 46.1, 2], [12.1, 42.5, 2], [13.1, 39.2, 2], [13.3, 32.5, 3], [13.5, 35.7, 2], [13.5, 51.8, 1], [13.9, 36.7, 2], [14.4, 115.3, 1], [14.5, 29.5, 4], [14.5, 33.9, 1], [14.7, 111.2, 1], [14.8, 130.3, 1, "moved to the ionisation energy"], [15.1, 30.1, 1], [15.2, 56.2, 1], [15.5, 30.1, 3], [15.8, 27.6, 1], [16.4, 29.6, 4], [16.6, 49.7, 1], [16.9, 34.3, 1], [17.2, 142.4, 1], [17.7, 149.5, 1], [17.9, 34.2, 1], [17.9, 183.8, 1], [18.3, 58.7, 1], [18.5, 31.1, 1], [19.0, 167.8, 1], [19.0, 196.3, 1], [19.4, 171.3, 1], [19.5, 36.9, 1], [19.6, 78.3, 1], [21.0, 38.3, 1], [21.1, 49.8, 1], [22.8, 40.5, 2], [25.2, 34.9, 4], [27.0, 37.1, 2], [27.2, 42.6, 2], [28.8, 37.7, 2], [31.7, 46.8, 2], [34.5, 48.4, 2], [76.6, 113.8, 3], [86.6, 116.3, 3], [120.7, 60.1, 1], [129.0, 60.9, 1], [305.9, 435.9, 16], [422.4, 601.8, 4]], "BEB_cross_section_Å²": {"8 eV": 0.809, "10 eV": 1.73, "12 eV": 2.63, "15 eV": 4.78, "20 eV": 10.1, "30 eV": 18.3, "50 eV": 25.5, "70 eV": 27.2, "100 eV": 26.8, "200 eV": 21.8, "500 eV": 13.2, "1000 eV": 8.11}, "its_peak": {"eV": 78, "Å²": 27.3}, "BEB_rate_coefficient_for_Maxwellian_electrons_m³_per_s": {"kT = 2 eV": {"value": 2.1e-15, "with_the_methods'_highest_and_lowest_ionisation_energies": [2.1e-15, 2.4e-15]}, "kT = 3 eV": {"value": 9.6e-15, "with_the_methods'_highest_and_lowest_ionisation_energies": [9.6e-15, 1e-14]}, "kT = 5 eV": {"value": 4.4e-14, "with_the_methods'_highest_and_lowest_ionisation_energies": [4.4e-14, 4.6e-14]}, "kT = 10 eV": {"value": 2e-13, "with_the_methods'_highest_and_lowest_ionisation_energies": [2e-13, 2e-13]}}, "on_G₀W₀'s_levels": {"G₀W₀_levels_[binding_eV,kinetic_eV,electrons,make-up]": [[6.0, 156.9, 1, "77% Co 3d"], [6.3, 152.8, 1, "67% Co 3d, 26% N 2p"], [6.8, 178.5, 1, "85% Co 3d"], [7.0, 67.9, 1, "78% N 2p"], [7.2, 109.3, 1, "48% N 2p, 42% Co 3d"], [7.3, 148.2, 1, "53% Co 3d, 29% N 2p"], [7.9, 184.5, 2, "85% Co 3d"], [8.1, 200.5, 1, "94% Co 3d"], [9.2, 190.7, 1, "88% Co 3d"], [9.7, 45.8, 1, "51% N 2p, 23% C 2p"], [9.9, 70.0, 1, "40% N 2p, 22% C 2p"], [10.1, 50.9, 1, "48% N 2p"], [10.9, 39.7, 1, "59% C 2p, 23% N 2p"], [11.0, 62.0, 2, "46% C 2p"], [11.8, 39.5, 1, "59% C 2p, 21% H 1s"], [11.8, 55.0, 1, "48% C 2p, 23% N 2p"], [12.2, 34.0, 6, "56% C 2p, 31% H 1s"], [12.5, 36.4, 1, "47% C 2p, 32% H 1s"], [12.5, 44.4, 1, "41% C 2p, 29% H 1s"], [13.4, 30.3, 4, "56% C 2p, 36% H 1s"], [13.6, 28.8, 4, "62% C 2p, 34% H 1s"], [14.0, 29.8, 2, "67% C 2p, 24% H 1s"], [14.4, 28.7, 2, "60% C 2p, 32% H 1s"], [15.0, 28.4, 6, "63% C 2p, 23% H 1s"], [15.6, 35.4, 2, "59% C 2p"], [16.4, 30.6, 2, "56% C 2p, 22% N 2p"], [17.0, 35.4, 2, "48% C 2p"], [18.4, 39.5, 2, "32% C 2p, 28% H 1s"], [19.8, 40.7, 2, "30% C 2s, 23% N 2p"], [22.0, 35.8, 4, "48% C 2s, 33% H 1s"], [23.0, 38.1, 2, "42% C 2s, 27% H 1s"], [23.1, 43.9, 2, "36% C 2s, 24% C 2p"], [24.6, 38.7, 2, "59% C 2s"], [26.3, 46.2, 1, "32% C 2s, 32% N 2s"], [26.3, 46.3, 1, "32% N 2s, 32% C 2s"], [28.3, 49.0, 2, "40% N 2s, 36% C 2s"], [64.6, 113.1, 3, "100% Co 3p", "DFT's"], [67.6, 114.3, 3, "100% Co 3p", "DFT's"], [102.7, 59.6, 1, "99% Co 3s", "DFT's"], [105.5, 60.0, 1, "99% Co 3s", "DFT's"], [279.6, 435.5, 16, "99% C 1s", "DFT's"], [390.9, 601.3, 4, "100% N 1s", "DFT's"]], "BEB_cross_section_Å²": {"8 eV": 0.419, "10 eV": 1.3, "12 eV": 2.52, "15 eV": 5.85, "20 eV": 12.9, "30 eV": 22.9, "50 eV": 31.3, "70 eV": 33.3, "100 eV": 32.7, "200 eV": 26.7, "500 eV": 16.2, "1000 eV": 9.99}, "its_peak": {"eV": 77, "Å²": 33.4}, "BEB_rate_coefficient_for_Maxwellian_electrons_m³_per_s": {"kT = 2 eV": 1.7e-15, "kT = 3 eV": 9.7e-15, "kT = 5 eV": 5.1e-14, "kT = 10 eV": 2.4e-13}, "agreement": "Its first level, at 6.04 eV, is within 1% of ωB97M-V's vertical ionisation energy without its spin–orbit shift. Its peak is 22% above that on Hartree–Fock's levels, and its rate at kT = 3 eV is 2% above theirs."}, "in_ωB97M-V": {"dipole_moment_D": 0.31, "mean_polarisability_Å³": 22.8}, "atoms_in_ωB97X-D3(BJ)_Å": "Co 0.000 0.000 0.000; C 1.850 3.653 -0.348; C 2.192 2.455 0.545; C 1.663 2.658 1.964; N 1.631 1.227 0.018; C 2.150 0.519 -0.972; C 3.477 0.814 -1.634; N 1.369 -0.496 -1.355; C 1.759 -1.490 -2.337; C 2.491 -2.663 -1.675; C 0.508 -1.971 -3.071; H 2.257 3.519 -1.363; H 0.756 3.753 -0.436; H 2.254 4.593 0.064; H 3.295 2.377 0.613; H 1.924 1.799 2.600; H 0.563 2.748 1.946; H 2.075 3.573 2.420; H 3.311 1.127 -2.677; H 4.107 -0.087 -1.656; H 4.025 1.611 -1.118; H 2.433 -1.040 -3.090; H 2.785 -3.427 -2.414; H 1.836 -3.135 -0.926; H 3.399 -2.321 -1.154; H 0.753 -2.729 -3.832; H -0.001 -1.128 -3.562; H -0.198 -2.420 -2.352", "notes_on_the_results": {"doubts": ["Hartree–Fock settled in another electronic state than DFT's, so the sum on its levels is rougher than usual.", "In the reference determinant of B2GP-PLYP-D3(BJ), Co(iPr-amd) is a mixture of spins (⟨S²⟩ is 2.98, against 2.00 for a pure triplet), which makes B2GP-PLYP-D3(BJ) less sure.", "In B2GP-PLYP-D3(BJ), Co(iPr-amd) slid away from the electronic state that it started in."]}, "run_times": ["ωB97X-D3(BJ) relaxations of a neutral species, with its vibrations, and its single points in four functionals and with spin–orbit coupling, and its ions at that structure, its Hartree–Fock orbitals and its dipole in small fields, in PySCF (28 atoms): 6,072 s on 16 vCPUs (AMD EPYC).", "ωB97X-D3(BJ) single points of a neutral and its cation, with the neutral's Hartree–Fock orbitals and G0W0 levels, in PySCF (28 atoms): 854 s on 16 vCPUs (Intel Xeon)."]}